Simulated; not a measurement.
{"formula": "Mg4In10Ga", "space_group": "I4/m", "property": "relaxed structure and formation energy", "method": {"name": "r²SCAN", "program": "dft", "known_error": "On alloys and other crystals with few anions or none in our tests, it missed measured formation enthalpies by 0.05 eV per atom and volumes by 1.5% on average. Its competing phases and elements may have used any of our builds. Put on one zero, their energies agreed within 0.13 meV per atom in nine of ten, but about one magnetic run in fifty ended in another state."}, "notes": ["A learned potential took the relaxation's first steps, and DFT finished it. No distortion of lower symmetry was looked for, except any that an order of spins or orbitals brings, so the crystal may be unstable against one.", "The hull is built from a list of measured and predicted phases of these elements, in the same method. Most of those were relaxed by a learned potential and then loosely by DFT, which in a few left the potential's cell as it was.", "The states at the Fermi level are averaged over about 0.1 eV.", "A label such as In1 counts that element's sites, in the structure's order.", "The formation energy is relative to hcp Mg, tetragonal In and α-Ga.", "Our list of phases has no other structure of this formula, so none was compared."], "values": {"formation_energy_eV_per_atom": -0.013, "energy_above_hull_meV_per_atom": 83, "cohesive_energy_eV_per_atom": 2.26, "band_gap_eV": 0.0, "states_at_fermi_level_per_eV_per_atom": 0.4, "unenhanced_sommerfeld_coefficient_mJ_per_K2_per_mol_of_atoms": 0.94, "density_g_per_cm3": 5.55, "volume_Å3_per_atom": 26.22, "magnetic_order": "none", "dimensions_of_bonding": 3, "is_polar": false, "nearest_neighbours_Å": {"In–Ga": 2.86, "Mg–In": 2.95, "In–In": 3.1}, "neighbours": {"Mg": "8 In (2 at 2.95, 4 at 3.05 and 2 at 3.29 Å) and 2 Mg at 3.67 Å", "In1": "4 In at 3.10 Å and 4 Mg at 3.29 Å", "In2": "1 Ga at 2.86 Å, 3 Mg (1 at 2.95 and 2 at 3.05 Å) and 5 In (1 at 3.10, 2 at 3.11 and 2 at 3.39 Å)", "Ga": "8 In at 2.86 Å [cube]"}, "lowest_mixture_of_other_formulas": [{"formula": "Mg2In5", "space_group": "P4/mbm", "share_of_atoms": 0.7, "formation_energy_eV_per_atom": -0.096, "structure_is_by_analogy": true}, {"formula": "MgInGa", "space_group": "F-43m", "share_of_atoms": 0.2, "formation_energy_eV_per_atom": -0.144, "structure_is_from": "Alexandria"}, {"formula": "In", "share_of_atoms": 0.1}], "energy_above_that_mixture_meV_per_atom": 83}, "structure": {"cell": {"a": 10.089, "c": 7.728}, "sites": [["Mg", "8h", 0.2539, 0.4259, 0], ["In", "4d", 0, 0.5, 0.25], ["In", "16i", 0.1048, 0.2133, 0.2014], ["Ga", "2a", 0, 0, 0]], "relaxed_in": "r²SCAN", "before_relaxation": {"source": "a calculated one from the Alexandria database", "space_group": "I4/m", "cell": {"a": 10.269, "c": 7.729}, "sites": [["Mg", "8h", 0.2523, 0.427, 0], ["In", "4d", 0, 0.5, 0.25], ["In", "16i", 0.1064, 0.2125, 0.2023], ["Ga", "2a", 0, 0, 0]]}}, "notes_on_the_results": {"notes": ["No moments survive from a start with parallel spins."]}, "run_times": {"relaxation_and_ground_state": ["The learned potential PET-MAD, first guess at the structure, which DFT may not use (15 atoms): 19 s on 4 vCPUs (AMD EPYC).", "r²SCAN single point, 2 runs (15 atoms): 18 s (96 k-points, light settings) and 25 s (3×3×3 k-mesh, spin-polarised) on 4 vCPUs (Intel Xeon).", "r²SCAN single point, 2 runs (15 atoms): 11 s (256 k-points) and 12 s (96 k-points, spin-polarised, light settings) on 16 vCPUs (Intel Xeon).", "r²SCAN relaxation (15 atoms, 96 k-points, 6 steps): 15 s on 16 vCPUs (Intel Xeon).", "r²SCAN single point with band energies (15 atoms, 108 k-points, bands at 107 k-points): 17 s on 16 vCPUs (Intel Xeon).", "Together these used 19 vCPU-minutes."]}}